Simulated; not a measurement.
{"formula": "Cu2BeSnS4", "space_group": "I-42m", "property": "surface energy and band edges", "of": {"face": "(1 0 3)", "terminations": ["half a plane of Cu, with S at 0.44 Å beneath it as cut", "half a plane of Cu, with S at 0.29 Å beneath it as cut"]}, "method": {"name": "r²SCAN on a slab, with HSE06 for the band edges that are marked so", "program": "dft", "known_error": "In our tests on ten faces, ionisation energies were on average 0.4 eV off in HSE06 and 0.8 in r²SCAN, and up to 1.1 and 1.7 too low (MgO), and seven faces' affinities 0.3 and 0.4 eV off on average, and up to 0.9 and 1.2; the surface energy is untested."}, "notes": ["The band edges given are the crystal's own.", "The surface stress is rough: in our test on one face of a metal, it went from 0.8 to 1.9 N/m with the mesh and the thickness.", "The cut leaves half of one plane on each side, and a face that ends in a whole plane can have very different values.", "The cut breaks 8.1 Cu–S (2.29 Å), 2.0 Be–S (2.13 Å) and 2.0 Sn–S (2.44 Å) bonds per nm², for the two new faces together.", "The slab's two sides differ, so its energy and stress are their means, and any pair of numbers is in the order of the terminations.", "The slab is bare and stoichiometric. A learned potential (PET-OMat) chose its cut and starting positions, from which r²SCAN relaxed it, with its middle held. A reconstruction may have been missed.", "The values leave out spin–orbit coupling.", "The remaining notes are on the crystal's structure and ground state.", "r²SCAN puts Cu's and Ag's filled d levels too high, so such a compound's gap is typically 0.6 to 1.1 eV too narrow, and can close."], "caution": "Some of these results are doubtful; see the notes after them.", "structure": {"cell": {"a": 5.23, "c": 10.712}, "sites": [["Cu", "4d", 0, 0.5, 0.25], ["Be", "2a", 0, 0, 0], ["Sn", "2b", 0, 0, 0.5], ["S", "8i", 0.2243, 0.2243, 0.1255]], "relaxed_in": "r²SCAN", "starting_structure": "a calculated one, made by putting other elements into a structure from the Materials Project or the Crystallography Open Database and relaxing it with the learned potential PET-OMat", "slab": {"atoms": 96, "thickness_A": 17.7, "surface_cell": {"a": 9.85, "b": 10.46, "gamma": 74.6}}}, "values": {"mean_surface_energy_J_per_m2": 0.62, "ionisation_energy_eV": [5.39, 5.56], "electron_affinity_eV": [5.05, 5.22], "ionisation_energy_hse06_eV": [5.76, 6.18], "electron_affinity_hse06_eV": [4.6, 5.02], "work_function_eV": [5.46, 5.63], "mean_tensile_surface_stress_averaged_over_directions_N_per_m": 0.2, "outer_atoms_move_out_from_slab_middle_A": [{"Cu": -0.78}, {"Cu": -0.78}]}, "ground_state": {"method": "r²SCAN", "program": "dft", "energy_above_hull_meV_per_atom": 26, "magnetic_order": "none"}, "notes_on_the_results": {"notes": ["The slab has no gap, because its faces have states of their own or charge passes between them. Moments or a larger reconstruction could open a gap and lower the energy.", "HSE06 was run on a mesh that is coarse for a slab with no gap, so its band edges are less sure.", "Another cut of this face, which the learned potential puts about as low or lower, wasn't calculated to the end or failed a check."]}, "run_times": {"this_property": ["The learned potential PET-OMat, first guess at the structure, which DFT may not use (8 atoms): 8 s on 4 vCPUs (AMD EPYC).", "The learned potential PET-OMat, screening and relaxations of candidate slabs, 5 runs (at most 128 atoms): from 56 s (1 face) to 3.9 min (13 faces) on 16 vCPUs (Intel Xeon), summing to 8.4 min.", "r²SCAN single point, 18 runs: from 31 s (40 atoms, 25 k-points, cell with vacuum) to 8.2 min (96 atoms, 36 k-points, cell with vacuum) on 16 vCPUs (AMD EPYC), summing to 41 min.", "r²SCAN single point, 11 runs: from 18 s (8 atoms, 250 k-points) to 2.6 min (8 atoms, 1,452 k-points) on 4 vCPUs (AMD EPYC), summing to 9.9 min.", "r²SCAN relaxation in a fixed cell, 5 runs (cell with vacuum): from 17 s (24 atoms, 25 k-points, 5 steps) to 5.1 min (96 atoms, 16 k-points, 6 steps) on 16 vCPUs (AMD EPYC), summing to 11 min.", "r²SCAN single point with band energies (32 atoms, 36 k-points, bands at 28 k-points, cell with vacuum): 54 s on 16 vCPUs (AMD EPYC).", "r²SCAN single point with band energies, 2 runs (8 atoms, bands at 1 k-point): 9 s (5×5×5 k-mesh) and 9 s (147 k-points) on 4 vCPUs (AMD EPYC).", "HSE06 single point with band energies (8 atoms, 5×5×5 k-mesh, bands at 1 k-point): 19 s on 16 vCPUs (AMD EPYC).", "HSE06 single point (24 atoms, 16 k-points, cell with vacuum): 6.2 min on 16 vCPUs (AMD EPYC).", "HSE06 single point (64 atoms, 6 k-points, cell with vacuum): 65 min on 32 vCPUs (AMD EPYC).", "Together these used 53 vCPU-hours.", "These runs were for 7 cuts of its faces together."]}}